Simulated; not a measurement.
{"formula": "C13H13N3OS", "space_group": "P2_1", "property": "refractive index and optical absorption", "method": {"name": "r²SCAN+rVV10 by independent particles, moved to HSE06's gap, without excitons, local fields, phonons or spin–orbit coupling", "program": "dft", "known_error": "In our tests on three crystals of molecules or rare-gas atoms the refractive index was 6 to 9% too high, partly because their relaxed cells are denser than the measured ones."}, "notes": ["Local fields, which are strong in a molecule or a molecular ion, would lower the index most along its bonds, and can halve the birefringence, though they hardly changed a carbonate's.", "The onsets rest on HSE06's gap, which is too narrow in such crystals, and leave out excitons, which lower a real edge and so take back much of that error, or reverse it. In our two tests, that gap lay 0.3 and 0.4 eV above the measured edge of absorption.", "Coordinates of k are in the reciprocal axes of the conventional cell.", "The remaining notes are on the crystal's structure and ground state.", "In a crystal of molecules, the gap in r²SCAN+rVV10 was typically 35 to 45% narrower than by G₀W₀ in our tests."], "values": {"refractive_index_at_long_wavelengths": 1.98, "electronic_permittivity": 3.9, "refractive_index_at_589_nm": 2.14, "refractive_index_at_589_nm_by_polarisation": {"nearly perpendicular to the bc plane": 1.72, "along b": 2.16, "at 4° from c": 2.47}, "birefringence_at_long_wavelengths": 0.565, "birefringence_at_589_nm": 0.749, "abbe_number": 5.8, "onset_of_direct_absorption_at_1_per_μm_eV": 3.02, "onset_above_band_gap_eV": 0.02, "onset_of_direct_absorption_at_10_per_μm_eV": 3.04, "direct_absorption_at_589_nm_per_μm": 0, "efficiency_of_an_ideal_solar_cell_0.5_μm_thick_by_direct_absorption_percent": 4.3}, "structure": {"cell": {"a": 7.862, "b": 6.473, "c": 11.739, "beta": 102.89}, "sites": [["C", "2a", 0.0656, 0.0251, 0.1016], ["C", "2a", 0.1486, 0.676, 0.6179], ["C", "2a", 0.1588, 0.6866, 0.5023], ["C", "2a", 0.2043, 0.7102, 0.2581], ["C", "2a", 0.2073, 0.5, 0.6856], ["C", "2a", 0.2301, 0.5224, 0.4486], ["C", "2a", 0.2575, 0.5323, 0.3316], ["C", "2a", 0.271, 0.3342, 0.6349], ["C", "2a", 0.2775, 0.8942, 0.9906], ["C", "2a", 0.284, 0.3416, 0.5171], ["C", "2a", 0.3366, 0.3631, 0.2889], ["C", "2a", 0.3559, 0.1732, 0.4672], ["C", "2a", 0.3813, 0.1831, 0.356], ["H", "2a", 0.097, 1.0942, 0.1884], ["H", "2a", 0.0562, 0.4378, 0.9103], ["H", "2a", 0.054, 0.1459, 0.0364], ["H", "2a", 0.0976, 0.8064, 0.6578], ["H", "2a", 0.1141, 0.8262, 0.4541], ["H", "2a", 0.1147, 0.8206, 0.2828], ["H", "2a", 0.2046, 0.4964, 0.7774], ["H", "2a", 0.315, 0.1959, 0.6853], ["H", "2a", 0.3349, 0.5026, 0.1477], ["H", "2a", 0.3939, 0.0361, 0.52], ["H", "2a", 0.4409, 0.0573, 0.3181], ["H", "2a", 0.4837, 0.7036, 0.0643], ["H", "2a", 0.4675, 0.7764, 0.921], ["O", "2a", 0.3694, 0.3622, 0.1814], ["N", "2a", 0.2054, 0.8881, 0.0867], ["N", "2a", 0.2612, 0.7314, 0.1632], ["N", "2a", 0.4099, 0.7637, 0.9897], ["S", "2a", 0.2022, 0.0511, 0.876]], "relaxed_in": "r²SCAN+rVV10", "starting_structure": "a measured one from the Crystallography Open Database"}, "ground_state": {"method": "r²SCAN+rVV10", "program": "dft", "energy_above_hull_meV_per_atom": 211, "magnetic_order": "none"}, "notes_on_the_results": {"notes": ["Every transition is moved up by 0.66 eV, which makes the least direct gap 3.02 eV, as in HSE06. The band gap in HSE06 is 3.00 eV, and without phonons nothing is absorbed between the two.", "The transition across r²SCAN+rVV10's least direct gap, at a point near k = (0.15, 0, −0.16), is weak: its Kane energy 2|p|²/m is 0.91 eV, as a mean over polarisations. The first transition at that point whose mean Kane energy is 1 eV or more lies 1.22 eV higher. But absorption is strong just above that gap, so the transition across the least direct gap doesn't describe the edge.", "Some polarisation reaches 1 per μm at 3.02 eV, and at 3.13 eV all of them do, a spread of 0.11 eV. The first polarisation lies perpendicular to the ab plane and the last at 4° from a, 86° apart.", "Up to 10 eV, the mean ε₂, smoothed by 0.1 eV, has 7 peaks, of which the lowest in energy and the most prominent are 7.3 at 3.2 eV, 4.1 at 4.1 eV, 4.1 at 4.7 eV and 3.4 at 5.6 eV.", "Sunlight (AM1.5G) offers 1.9 mA/cm² above the band gap of 3.00 eV, of which a film 500 nm thick on a mirror, with no reflection at its front, absorbs 1.7. With only the radiative loss of a perfect absorber with that gap, a film's efficiency would be 4.3%.", "The remaining notes are on the crystal's structure and ground state.", "Its volume ends 6% smaller than in the measured structure from which it began. The calculation leaves out thermal and zero-point expansion."]}, "run_times": {"this_property": ["HSE06 single point with band energies (62 atoms, 18 k-points, bands at 9 k-points): 55 s on 32 vCPUs (Intel Xeon).", "r²SCAN+rVV10 single point with independent-particle optics (62 atoms, 36 k-points, 18-point k-mesh for the optics, 237 bands, k·p interpolation between the k-points): 75 s on 16 vCPUs (Intel Xeon).", "r²SCAN+rVV10 single point with independent-particle optics (62 atoms, 36 k-points, 1 k-point for the optics, 80 empty bands): 49 s on 16 vCPUs (Intel Xeon).", "Together these used 62 vCPU-minutes."]}}